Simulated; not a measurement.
{"formula": "Ba3Cr2O8", "space_group": "R-3m", "property": "the electronic and static permittivities, Born charges and optical vibrations at Γ", "method": {"name": "the dielectric response, starting from the crystal as relaxed in r²SCAN+D4", "program": "our DFT code", "run_in": "r²SCAN+U+rVV10, with HSE06's ε∞", "as_run": ["In r²SCAN+D4 the gap is under 0.3 eV, so the crystal was relaxed again in r²SCAN+U+rVV10, with a U of 1 eV on Cr. Its cell is then 0.7% smaller, and its gap on the k-mesh is 0.43 eV."], "in_general": "Perturbation theory gives the electronic permittivity and, except in most magnets, the Born charges. Where it can't take the ground state's functional, another stands in. Harmonic vibrations give the ions' part. Against measurements, r²SCAN's electronic permittivity was typically 5% off (HSE06's 2%), at worst 31% high or 66% low, and the top frequency 3%. Across 120 crystals, r²SCAN's static permittivity was typically 4% off below 20, and 21% above. Our DFT code gives the electrons' response and force constants. A repeat uses VASP. Our own scripts take slopes where runs give only forces or Berry phases, impose symmetry and sum rules, find the modes, and apply Gonze and Lee's formulas."}, "caution": "Some of these results are doubtful; see the notes after them.", "structure": {"cell": {"a": 5.725, "c": 21.338}, "sites": [["Ba", "3a", 0, 0, 0], ["Ba", "6c", 0, 0, 0.2058], ["Cr", "6c", 0, 0, 0.4069], ["O", "6c", 0, 0, 0.3282], ["O", "18h", 0.1611, 0.8389, 0.5656]], "relaxed_in": "r²SCAN+D4", "starting_structure": "a measured one from the Crystallography Open Database"}, "values": {"electronic_permittivity": "3.76 (in HSE06, on the structure from r²SCAN+U+rVV10)", "static_permittivity": 23.3, "refractive_index": "1.938 (in HSE06, on the structure from r²SCAN+U+rVV10)", "birefringence": "0.009 (in HSE06, on the structure from r²SCAN+U+rVV10)", "lowest_optical_vibration_at_Γ_in_cm⁻¹": "40 (in r²SCAN+U+rVV10)", "highest_vibration_at_Γ_without_the_longitudinal_shift_in_cm⁻¹": "856 (in r²SCAN+U+rVV10)", "highest_vibration_at_Γ_with_the_longitudinal_shift_in_cm⁻¹": 920}, "notes_on_the_results": {"notes": ["In r²SCAN+D4 the gap is under 0.3 eV, so the crystal was relaxed again in r²SCAN+U+rVV10, with a U of 1 eV on Cr. Its cell is then 0.7% smaller, and its gap on the k-mesh is 0.43 eV.", "Our DFT code calculated the vibrations at Γ and the Born charges in r²SCAN+U+rVV10, from the forces and the Berry phases with atoms moved, for the relaxed crystal, in its magnetic order and averaged over that order's domains. Perturbation theory here doesn't take that functional with spin, so the electronic permittivity is HSE06's, on the same structure. In our tests HSE06's electronic permittivity was 5% below the measured one in MnO, and 7 to 25% below PBEsol+U's in four oxides.", "Electronic permittivity ε∞, with the ions held: 3.74 in the plane of a and b and 3.78 along c, with a mean of 3.76. Well below the gap and above the vibrations, the mean gives a refractive index of 1.938, and the birefringence is 0.009, with the higher index for a field along c.", "Born charges in e, as means over directions: Ba1 +2.72 (principal values +2.33, +2.92 and +2.92), Ba2 +3.10 (principal values +2.86, +2.86 and +3.56), Cr +3.53, O1 −1.87 (principal values −3.39, −1.11 and −1.11), O2 −2.04 (principal values −3.34, −1.41 and −1.38).", "Static permittivity, with the ions free and the cell held: 29.6 in the plane of a and b and 10.6 along c, with a mean of 23.3. Of the 19.5 that the ions add to the mean, 10.9 comes from the vibration at 40 cm⁻¹ (kinetic energy 61% Ba and 37% O), 4.24 from that at 110 cm⁻¹ (57% Ba and 33% O) and 1.65 from that at 168 cm⁻¹ (36% Ba, 33% O and 31% Cr). The polar vibrations' mean frequency, weighted by what each adds and taken over inverse squares, is 52 cm⁻¹.", "Optical vibrations at Γ, without the longitudinal shift, run from 40 to 856 cm⁻¹, and number 36. The lowest one's kinetic energy is 61% Ba and 37% O, and the highest one's 95% O. With the field that a long polar wave brings, the highest frequency in any direction is 920 cm⁻¹, and that vibration's kinetic energy is 74% O and 26% Cr.", "For comparison, the crystal was relaxed again and calculated wholly in PBEsol, with a U of 2.8 eV on Cr, without dispersion forces. Its volume there is 1.1% smaller. That gives a mean electronic permittivity of 4.99 and no firm static one, with the lowest vibration at 28i cm⁻¹."], "on_the_method": {"caveats": ["Our DFT code calculated the vibrations at Γ and the Born charges in r²SCAN+U+rVV10, from the forces and the Berry phases with atoms moved, for the relaxed crystal, in its magnetic order and averaged over that order's domains. Perturbation theory here doesn't take that functional with spin, so the electronic permittivity is HSE06's, on the same structure. In our tests HSE06's electronic permittivity was 5% below the measured one in MnO, and 7 to 25% below PBEsol+U's in four oxides."]}}, "run_times": {"this_calculation": ["Our DFT code, r²SCAN+U+rVV10 single point, 3 runs (26 atoms, spin-polarised): from 12 s to 36 s (both of those: 32 k-points) on 16 vCPUs, summing to 72 s.", "Our DFT code, r²SCAN+U+rVV10 search for the lowest filling of the orbitals (26 atoms, 9 k-points, spin-polarised, light settings): 4.3 min on 4 vCPUs (AMD EPYC).", "Our DFT code, r²SCAN+U+rVV10 relaxation, 2 runs (26 atoms, spin-polarised): 73 s (120 k-points, 2 steps) and 1.9 min (50 k-points, 10 steps) on 16 vCPUs (AMD EPYC).", "Our DFT code, r²SCAN+U+rVV10 single point with band energies, 2 runs (26 atoms, 120 k-points, spin-polarised): 83 s (bands at 21 k-points) and 1.8 min (bands at 106 k-points) on 16 vCPUs (Intel Xeon).", "Our DFT code, r²SCAN+U+rVV10 finite-difference Γ-point phonons with their ground state, 2 runs (26 atoms, spin-polarised): 92 min (120 k-points) and 7.8 h (405 k-points) on 16 vCPUs.", "Our DFT code, r²SCAN+U+rVV10 single point with Berry-phase polarisation, 25 runs (26 atoms, 7×7×7 k-mesh, spin-polarised): 3.0 to 15 min each on 32 vCPUs, summing to 3.0 h.", "Our DFT code, HSE06 single point (26 atoms, 24 k-points, spin-polarised): 10 min on 16 vCPUs (Intel Xeon).", "Our DFT code, HSE06 DFPT permittivity and Born charges with their ground state (26 atoms, 24 k-points, spin-polarised): 40 min on 32 vCPUs (AMD EPYC).", "Our DFT code, PBEsol+U single point, 2 runs (26 atoms, 30 k-points, spin-polarised): 44 to 55 s each on 4 vCPUs (AMD EPYC).", "Our DFT code, PBEsol+U single point (26 atoms, 120 k-points, spin-polarised): 30 s on 16 vCPUs (AMD EPYC).", "Our DFT code, PBEsol+U search for the lowest filling of the orbitals (26 atoms, 9 k-points, spin-polarised, light settings): 2.4 min on 4 vCPUs (AMD EPYC).", "Our DFT code, PBEsol+U relaxation, 2 runs (26 atoms, spin-polarised): 81 s (120 k-points, 2 steps) and 2.3 min (50 k-points, 12 steps) on 16 vCPUs.", "Our DFT code, PBEsol+U single point with band energies, 2 runs (26 atoms, 120 k-points, spin-polarised): 46 s (bands at 20 k-points) and 91 s (bands at 102 k-points) on 16 vCPUs (Intel Xeon).", "Our DFT code, PBEsol+U DFPT Γ-point phonons, permittivity and Born charges with their ground state (26 atoms, 120 k-points, 320-point k-mesh for the field's response in a reduced basis, spin-polarised): 74 min on 32 vCPUs (AMD EPYC).", "Together these used 313 vCPU-hours."]}}